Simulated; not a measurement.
{"series": "Permittivity and gap: perovskite SrZrO₃ with 1 La for Sr in 8 formula units, made neutral, in the lowest arrangement found, stress-free", "what_changes": "what makes it neutral", "about": "These values are gathered from the members' own records, and the series may have further members that aren't given here. A pair of members is compared in the methods that have both. The methods disagree on it if two put it in opposite orders, each by more than any stated margin, and it's otherwise too close to tell if one is within that margin. Signs are counted likewise. A percentage is null where the mean size is within the margin. Agreement between methods doesn't show that they're right.", "quantities": [{"quantity": "1000 over the mean static permittivity", "methods_and_checks": ["DFT in VASP at 0 K, in small ordered cells, from structures that the learned potential PET-MAD proposed. Each functional has its own relaxations. A ferroelectric cell's permittivity is that of one frozen domain. So a dopant or strain that makes it more polar can lower it here, and yet raise it at room temperature, by bringing the Curie point nearer. No such permittivity has a check against measurements. Of the checks against measurements that bear on such cells, r²SCAN+rVV10 passed 2 and missed 1, as the members' records say. It missed the check of changes with doping and alloying. A doped cell is one arrangement in one shape of cell, either of which can decide the sign of a change."], "members": [{"member": "1 K for Sr", "note": "By formal charges, its ions' shifts give a polarisation in µC/cm² of 4.4 in r²SCAN+rVV10, 5.1 in PBEsol and 5.1 in the LDA. Its own record lists a doubt.", "r²SCAN+rVV10": 29.8, "PBEsol": 27.6, "LDA": 30.9}, {"member": "1 Li for Sr", "note": "By formal charges, its ions' shifts give a polarisation in µC/cm² of 12.3 in r²SCAN+rVV10, 13.2 in PBEsol and 13.4 in the LDA. Its own record lists a doubt.", "r²SCAN+rVV10": 30.5, "PBEsol": 27.8, "LDA": 32.1}, {"member": "1 N for O", "note": "By formal charges, its ions' shifts give a polarisation in µC/cm² of 1.5 in r²SCAN+rVV10, 1.6 in PBEsol and 1.6 in the LDA. Its own record lists a doubt.", "r²SCAN+rVV10": 27.6, "PBEsol": 25.3, "LDA": 28.4}, {"member": "1 Na for Sr", "note": "By formal charges, its ions' shifts give a polarisation in µC/cm² of 5.7 in r²SCAN+rVV10, 6.5 in PBEsol and 6.8 in the LDA. Its own record lists a doubt.", "r²SCAN+rVV10": 29.0, "PBEsol": 27.1, "LDA": 30.1}], "agreement": {"margin": 0.4, "all methods": {"on_each_member's_sign": {"agree": 4, "disagree": 0}, "on_each_pair's_order": {"agree": 5, "disagree": 0, "too_close_to_tell": 1}}, "PBEsol against r²SCAN+rVV10": {"on_each_member's_sign": {"agree": 4, "disagree": 0}, "on_each_pair's_order": {"agree": 5, "disagree": 0, "too_close_to_tell": 1}, "mean_difference": -2.27, "mean_absolute_difference_as_percent_of_the_mean_size": 7.8, "mean_absolute_difference_in_changes_between_members_as_percent_of_their_mean_size": 26.3}, "LDA against r²SCAN+rVV10": {"on_each_member's_sign": {"agree": 4, "disagree": 0}, "on_each_pair's_order": {"agree": 6, "disagree": 0}, "mean_difference": 1.15, "mean_absolute_difference_as_percent_of_the_mean_size": 3.9, "mean_absolute_difference_in_changes_between_members_as_percent_of_their_mean_size": 25.3}}}, {"quantity": "the permittivity between fields of ±1 MV/cm along the most polarisable axis", "methods_and_checks": ["DFT in VASP at 0 K, in small ordered cells, from structures that the learned potential PET-MAD proposed. Each functional has its own relaxations. For such cells it has no check against measurements. A doped cell is one arrangement in one shape of cell, either of which can decide the sign of a change."], "members": [{"member": "1 K for Sr", "note": "Its own record lists a doubt.", "r²SCAN+rVV10": 35.1, "PBEsol": 38.2, "LDA": 33.9}, {"member": "1 Li for Sr", "note": "Its own record lists a doubt.", "r²SCAN+rVV10": 36.9, "PBEsol": 42.0, "LDA": 35.1}, {"member": "1 N for O", "note": "Its own record lists a doubt.", "r²SCAN+rVV10": 38.4, "PBEsol": 42.1, "LDA": 38.4}, {"member": "1 Na for Sr", "note": "Its own record lists a doubt.", "r²SCAN+rVV10": 33.8, "PBEsol": 37.2, "LDA": 33.0}], "agreement": {"margin": 1.2, "all methods": {"on_each_member's_sign": {"agree": 4, "disagree": 0}, "on_each_pair's_order": {"agree": 3, "disagree": 0, "too_close_to_tell": 3}}, "PBEsol against r²SCAN+rVV10": {"on_each_member's_sign": {"agree": 4, "disagree": 0}, "on_each_pair's_order": {"agree": 4, "disagree": 0, "too_close_to_tell": 2}, "mean_difference": 3.83, "mean_absolute_difference_as_percent_of_the_mean_size": 10.6, "mean_absolute_difference_in_changes_between_members_as_percent_of_their_mean_size": 40.4}, "LDA against r²SCAN+rVV10": {"on_each_member's_sign": {"agree": 4, "disagree": 0}, "on_each_pair's_order": {"agree": 4, "disagree": 0, "too_close_to_tell": 2}, "mean_difference": -0.95, "mean_absolute_difference_as_percent_of_the_mean_size": 2.6, "mean_absolute_difference_in_changes_between_members_as_percent_of_their_mean_size": 37.2}}}, {"quantity": "the gap, in eV", "methods_and_checks": ["DFT in VASP at 0 K, in small ordered cells, from structures that the learned potential PET-MAD proposed. Each functional has its own relaxations, but for the hybrids and any G₀W₀, which are on the r²SCAN+rVV10 structures. Of the checks against measurements that bear on such cells, HSE06 passed 1 and missed none, as the members' records say. A doped cell is one arrangement in one shape of cell, either of which can decide the sign of a change."], "members": [{"member": "1 K for Sr", "note": "Its own record lists a doubt.", "r²SCAN+rVV10": 4.31, "PBEsol": 3.77, "LDA": 3.8, "HSE06": 5.38, "dielectric-dependent hybrid": 5.79}, {"member": "1 Li for Sr", "note": "Its own record lists a doubt.", "r²SCAN+rVV10": 4.38, "PBEsol": 3.85, "LDA": 3.89, "HSE06": 5.46, "dielectric-dependent hybrid": 5.87}, {"member": "1 N for O", "note": "Its own record lists a doubt.", "r²SCAN+rVV10": 3.16, "PBEsol": 2.68, "LDA": 2.62, "HSE06": 4.17, "dielectric-dependent hybrid": 4.51}, {"member": "1 Na for Sr", "note": "Its own record lists a doubt.", "r²SCAN+rVV10": 4.37, "PBEsol": 3.84, "LDA": 3.88, "HSE06": 5.45, "dielectric-dependent hybrid": 5.86}], "agreement": {"margin": 0.02, "all methods": {"on_each_member's_sign": {"agree": 4, "disagree": 0}, "on_each_pair's_order": {"agree": 5, "disagree": 0, "too_close_to_tell": 1}}, "PBEsol against r²SCAN+rVV10": {"on_each_member's_sign": {"agree": 4, "disagree": 0}, "on_each_pair's_order": {"agree": 5, "disagree": 0, "too_close_to_tell": 1}, "mean_difference": -0.52, "mean_absolute_difference_as_percent_of_the_mean_size": 12.8, "mean_absolute_difference_in_changes_between_members_as_percent_of_their_mean_size": 4.8}, "LDA against r²SCAN+rVV10": {"on_each_member's_sign": {"agree": 4, "disagree": 0}, "on_each_pair's_order": {"agree": 5, "disagree": 0, "too_close_to_tell": 1}, "mean_difference": -0.507, "mean_absolute_difference_as_percent_of_the_mean_size": 12.5, "mean_absolute_difference_in_changes_between_members_as_percent_of_their_mean_size": 4.6}, "HSE06 against r²SCAN+rVV10": {"on_each_member's_sign": {"agree": 4, "disagree": 0}, "on_each_pair's_order": {"agree": 5, "disagree": 0, "too_close_to_tell": 1}, "mean_difference": 1.06, "mean_absolute_difference_as_percent_of_the_mean_size": 26.1, "mean_absolute_difference_in_changes_between_members_as_percent_of_their_mean_size": 5.9}, "dielectric-dependent hybrid against r²SCAN+rVV10": {"on_each_member's_sign": {"agree": 4, "disagree": 0}, "on_each_pair's_order": {"agree": 5, "disagree": 0, "too_close_to_tell": 1}, "mean_difference": 1.45, "mean_absolute_difference_as_percent_of_the_mean_size": 35.8, "mean_absolute_difference_in_changes_between_members_as_percent_of_their_mean_size": 11.6}}}]}